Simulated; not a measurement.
{"formula": "Mg2Ni3Ge", "space_group": "P6_3/mmc", "property": "electric field gradients and quadrupole couplings", "method": {"name": "r²SCAN", "program": "our DFT code", "known_error": "In our tests on 74 crystals, 83 quadrupole couplings of various elements lay typically 10% from the measured ones, and within 25% four times in five, though small ones can be far off."}, "notes": ["The gradients are for atoms at rest. Vzz is the tensor's principal value of largest size. A coupling is the size of eQVzz/h, for the isotope's tabulated quadrupole moment Q (Stone, IAEA, INDC(NDS)-0833, 2021).", "The gradient at Ni is less sure than the known error says. In our repeats of gradients over 0.3 × 10²¹ V/m² that passed our other checks, our DFT code's and VASP's sizes differed by over a quarter at 17 of 48 sites of Ni and 12 of 44 of Ir, against 4% of all others."], "caution": "Some of these results are doubtful; see the notes after them.", "structure": {"cell": {"a": 4.955, "c": 7.556}, "sites": [["Mg", "4f", "1/3", "2/3", 0.0645], ["Ni", "6h", 0.8285, 0.657, 0.25], ["Ge", "2a", 0, 0, 0]], "relaxed_in": "r²SCAN", "starting_structure": "a calculated one from the Alexandria database"}, "values": {"sites": {"Mg": {"Vzz_1e21_V_per_m2": -0.95, "asymmetry": 0.0, "Vzz_axis": "along c (towards a neighbouring Mg)", "isotope": "25Mg", "quadrupole_coupling_size_MHz": 4.57, "highest_NQR_line_MHz": 1.37}, "Ni": {"Vzz_1e21_V_per_m2": -2.38, "asymmetry": 0.7, "isotope": "61Ni", "quadrupole_coupling_size_MHz": 9.32, "highest_NQR_line_MHz": 5.03}, "Ge": {"Vzz_1e21_V_per_m2": -9.05, "asymmetry": 0.0, "isotope": "73Ge", "quadrupole_coupling_size_MHz": 42.9, "highest_NQR_line_MHz": 7.14}}}, "ground_state": {"method": "r²SCAN", "program": "our DFT code", "energy_above_hull_meV_per_atom": 0, "magnetic_order": "none"}, "notes_on_the_results": {"notes": ["At Ni and Ge, a coarser mesh of k-points may change the gradient by up to a quarter, or by 0.04 × 10²¹ V/m² where it is small."]}, "run_times": {"this_property": ["Our DFT code, r²SCAN single point with electric field gradients (12 atoms, 1,521 k-points): 9 s on 16 vCPUs (AMD EPYC).", "Our DFT code, r²SCAN single point with electric field gradients (12 atoms, 700 k-points): 17 s on 4 vCPUs (AMD EPYC).", "Together these used 3.5 vCPU-minutes."]}}